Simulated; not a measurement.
{"formula": "C4H8N2O4", "space_group": "Pbca", "property": "relaxed structure and formation energy", "method": {"name": "r²SCAN+rVV10", "program": "dft", "known_error": "On molecular and organic crystals with hydrogen in our tests, none with a Hubbard U, it put 14 formation energies 0.1 eV per atom below their measured enthalpies, and made volumes 5% too small, on average. Its competing phases and elements may have used any of our builds. Put on one zero, their energies agreed within 0.13 meV per atom in nine of ten, but about one magnetic run in fifty ended in another state."}, "notes": ["A learned potential took the relaxation's first steps, and DFT finished it. No distortion of lower symmetry was looked for, except any that an order of spins or orbitals brings, so the crystal may be unstable against one.", "The hull is built from a list of measured and predicted phases of these elements, in the same method. Most of those were relaxed by a learned potential and then loosely by DFT, which in a few left the potential's cell as it was.", "The formation energy leaves out zero-point energy, which matters with so much hydrogen, and in our tests those of compounds rich in N–H bonds lay 0.06 to 0.19 eV per atom below their measured enthalpies.", "The cohesive energy is relative to free atoms, and not to free molecules.", "An organic compound can lie far above the hull and still keep, since its bonds change only over high barriers.", "The groups are judged by their atoms' distances, and leave out bonds to metals.", "A label such as C1 counts that element's sites, in the structure's order.", "The formation energy is relative to graphite, H₂ molecules, O₂ molecules and N₂ molecules.", "In a crystal of molecules, the gap in r²SCAN+rVV10 was typically 35 to 45% narrower than by G₀W₀ in our tests."], "values": {"formation_energy_eV_per_atom": -0.587, "energy_above_hull_meV_per_atom": 172, "cohesive_energy_eV_per_atom": 4.5, "band_gap_eV": 5.16, "gap_is_direct": true, "least_direct_gap_eV": 5.16, "density_g_per_cm3": 1.71, "volume_Å3_per_atom": 7.99, "magnetic_order": "none", "covalent_groups_of_non_metals_per_formula_unit": {"C4H8N2O4": 1}, "dimensions_of_bonding": 0, "is_polar": false, "nearest_neighbours_Å": {"H–O": 1.0, "H–N": 1.02, "C–H": 1.1, "C–O": 1.24}, "neighbours": {"C1": "1 H at 1.10 Å, 1 O at 1.40 Å, 1 N at 1.45 Å and 1 C at 1.53 Å", "C2": "1 H at 1.10 Å, 1 O at 1.24 Å and 1 N at 1.33 Å (O–C–N 124°)", "H1 and H4": "1 C at 1.10 Å", "H2": "1 N at 1.02 Å, facing 1 O at 1.86 Å (N–H···O 171°)", "H3": "1 O at 1.00 Å, facing 1 O at 1.62 Å (O–H···O 177°)", "O1": "1 C at 1.24 Å", "O2": "1 H at 1.00 Å and 1 C at 1.40 Å", "N": "1 H at 1.02 Å and 2 C at 1.33 and 1.45 Å (C–N–C 123°)"}, "lowest_mixture_of_other_formulas": [{"formula": "NH4HCO3", "space_group": "Pccn", "share_of_atoms": 0.556, "formation_energy_eV_per_atom": -0.965, "structure_is_from": "the Materials Project"}, {"formula": "NH4CH2O2N", "space_group": "Ibam", "share_of_atoms": 0.306, "formation_energy_eV_per_atom": -0.731, "structure_is_from": "the Materials Project"}, {"formula": "C", "share_of_atoms": 0.139}], "energy_above_that_mixture_meV_per_atom": 172}, "measured": ["Measured at 120 K: a = 6.506 Å, b = 7.263 Å and c = 12.772 Å (Taheri and Moosavi, Acta Crystallographica E, 2008; COD 2220380). The relaxed volume is 4.7% smaller. In the measured cell, the relaxed fractional coordinates put every atom but H within 0.06 Å of its measured place, and every H within 0.17 Å. A measured place of H is often rough, above all where it was found with X-rays, which hardly see H and put it too near the atom that it is bonded to.", "Measured: volume 8.38 Å³/atom (120 K, diffraction)."], "structure": {"cell": {"a": 6.352, "b": 7.157, "c": 12.658}, "sites": [["C", "8c", 0.0457, 0.0187, 0.0548], ["C", "8c", 0.1247, 0.6684, 0.2941], ["H", "8c", 0.0275, 0.6063, 0.6041], ["H", "8c", 0.1288, 0.7271, 0.9432], ["H", "8c", 0.1708, 0.5569, 0.1126], ["H", "8c", 0.2198, 0.7111, 0.7701], ["O", "8c", 0.0688, 0.5465, 0.23], ["O", "8c", 0.2411, 0.5638, 0.0423], ["N", "8c", 0.0741, 0.6672, 0.396]], "relaxed_in": "r²SCAN+rVV10", "before_relaxation": {"source": "a measured one from the Crystallography Open Database", "space_group": "Pbca", "cell": {"a": 6.506, "b": 7.263, "c": 12.772}, "sites": [["C", "8c", 0.0424, 0.0198, 0.0548], ["C", "8c", 0.1269, 0.6698, 0.2969], ["H", "8c", 0.0304, 0.5935, 0.5988], ["H", "8c", 0.117, 0.7438, 0.9397], ["H", "8c", 0.1855, 0.5628, 0.103], ["H", "8c", 0.2085, 0.7306, 0.7725], ["O", "8c", 0.0738, 0.5513, 0.2328], ["O", "8c", 0.249, 0.5664, 0.0436], ["N", "8c", 0.0768, 0.6666, 0.3982]]}}, "notes_on_the_results": {"notes": ["The strongest bonds, judged by their lengths, form separate C₄H₈O₄N₂ groups, and the shortest contact between those is H–O at 1.62 Å. Between atoms other than H it is O–O at 2.62 Å.", "Another structure of this formula, a measured one (COD 1528892) in space group C2/m, made of separate C₄O₄ and NH₄ groups, lies 9 meV per atom above the crystal.", "No moments survive from a start with parallel spins.", "The band gap is direct, at Γ."]}, "run_times": {"relaxation_and_ground_state": ["The learned potential PET-MAD, first guess at the structure, which DFT may not use (72 atoms): 16 s on 4 vCPUs (Intel Xeon).", "r²SCAN+rVV10 single point (72 atoms, 18 k-points, spin-polarised): 17 s on 16 vCPUs (AMD EPYC).", "r²SCAN+rVV10 relaxation, 2 runs (72 atoms): 12 s (18 k-points, 11 steps) and 24 s (72 k-points, 2 steps) on 16 vCPUs.", "r²SCAN+rVV10 single point with band energies, 2 runs (72 atoms, 18 k-points): 11 s (bands at 4 k-points) and 13 s (bands at 48 k-points) on 16 vCPUs.", "Together these used 22 vCPU-minutes."]}}